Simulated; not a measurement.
{"formula": "Ti2Rh2Cu2InAl", "space_group": "P-4m2", "property": "optical response and colour of a metal", "method": {"name": "r²SCAN", "program": "dft", "known_error": "In our tests on 21 metals, its reflectance near 633 nm missed the measured one by 4 percentage points in the median, but by 19 to 28 in copper, TiN and AuAl₂, and in an earlier test by 38 in VN."}, "notes": ["The spectrum is that of independent particles, without local fields or spin–orbit coupling. The free electrons' damping isn't calculated, but taken as 0.1 eV. The transitions between bands are smeared by 0.1 eV, and their lifetimes, which would smooth peaks and dips, are left out.", "A reflectance is a flat surface's at normal incidence, and the colour is that of its mirror reflection in daylight. They and ε are means over polarisations. The film is free-standing and has that mean ε, and the sunlight is AM1.5G. The sphere is far smaller than the wavelength, and a value for a range is a mean over photon energy. The dip is the lowest clear local minimum from 390 to 750 nm, and its place is only rough.", "r²SCAN puts the filled d bands of Cu too high, so any transitions from them begin too low, in a true metal by some tenths of an eV.", "The lowest plasmon is taken as the first energy at which ε₁ rises through zero with an ε₂ under 2, or under 5 if that zero is sharp. The strongest peak of energy loss can lie far higher. Over 8 eV ε₁ often grazes zero, so the plasmon can be many eV wide, and another zero could have counted. Its energy hasn't been tested against measurement."], "values": {"unscreened_plasma_energy_of_free_electrons_eV": 3.44, "least_unscreened_plasma_energy_over_polarisations_eV": 3.35, "polarisation_of_plasmon_and_onset": "none, as they are those of the mean ε", "lowest_plasmon_eV": 14.54, "interband_onset_eV": null, "reflectance_percent": {"450 nm": 46, "550 nm": 49, "633 nm": 52, "650 nm": 53}, "permittivity_at_633_nm": {"ε1": 1.7, "ε2": 20}, "dip_in_reflectance": {"wavelength_nm": 490, "reflectance_percent": 44}, "interband_ε2": {"0.5 eV": 34, "0.75 eV": 12, "1 eV": 25, "1.25 eV": 28, "1.5 eV": 31, "2 eV": 20, "3 eV": 17, "5 eV": 8.9}, "colour_CIELAB": {"L*": 75, "a*": 3, "b*": 3, "C*": 5}, "sunlight_absorbed_by_an_opaque_piece_percent": 47, "daylight_through_a_10_nm_film_percent": 26, "width_of_hyperbolic_range_eV": 0.0, "absorption_of_a_small_sphere_in_water_um2_per_um3": {"400 to 700 nm": 13, "700 to 1350 nm": 4.1}, "mean_interband_ε2_from_800_to_2500_nm": 24}, "structure": {"cell": {"a": 4.292, "c": 6.331}, "sites": [["Ti", "1a", 0, 0, 0], ["Ti", "1c", 0.5, 0.5, 0.5], ["Rh", "2g", 0, 0.5, 0.2709], ["Cu", "2g", 0, 0.5, 0.7327], ["In", "1b", 0.5, 0.5, 0], ["Al", "1d", 0, 0, 0.5]], "relaxed_in": "r²SCAN", "starting_structure": "a calculated one from the Open Quantum Materials Database"}, "ground_state": {"method": "r²SCAN", "program": "dft", "energy_above_hull_meV_per_atom": 66, "magnetic_order": "none"}, "notes_on_the_results": {"notes": ["The free electrons' plasma energy is 3.44 eV (3.4 across c and 3.6 along c). The mean ε₁ first rises through zero at 0.73 eV, but with an ε₂ of 15 that is too damped to count as a plasmon. The lowest zero that is sharp, or has little loss, is the plasmon at 14.54 eV.", "Up to 8 eV, the mean ε₂ of the transitions between bands has a local peak of 32 at 1.6 eV. It is already over 1 at 0.3 eV, the lowest energy that is looked at, so no onset is given. A clear window, in which it stays under 1 just above the plasmon, is looked for only where the plasmon lies under 5 eV.", "The absorption of a small sphere of it in water has no strong, clear peak between 0.5 and 5 eV, but rises to 60 μm² per μm³ by 5 eV. The sphere's plasmon needs ε₁ near −3.5 and a small ε₂.", "From 1.65 eV to 1.83 eV, ε₁ is negative for one polarisation and positive for another, and that is the widest of several such stretches. But to count as hyperbolic it has to be larger in size than ε₂ in both, and no such range is 0.05 eV wide. Within that stretch it comes nearest at 1.72 eV, where ε is −1.9 + 27i across c and 4.8 + 26i along c."]}, "run_times": {"this_property": ["r²SCAN single point with independent-particle optics (8 atoms, 490 k-points, 245-point k-mesh for the optics, 114 bands, k·p interpolation between the k-points): 50 s on 4 vCPUs (AMD EPYC)."]}}